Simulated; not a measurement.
{"formula": "Lu2Mn2O7", "space_group": "Fd-3m", "property": "refractive index and optical absorption", "method": {"name": "r²SCAN+U by independent particles, moved to HSE06's gap, without excitons, local fields, phonons or spin–orbit coupling", "program": "dft", "known_error": "We have no test on magnets, and in our tests on 54 other crystals with direct gaps over 1.2 eV, it missed the refractive index measured below the gap by 3% on average."}, "notes": ["In a magnet one shift for all transitions is crude, and those within an ion's own shell, which colour many such crystals, are missing.", "r²SCAN puts lutetium's filled 4f level too high, so it may form the valence top here or mix into it, where a real crystal's doesn't.", "The onsets share the error of HSE06's gap. In our tests on 44 magnetic insulators of 3d metals, HSE06 missed the measured gap, mostly an edge of absorption, by 0.7 eV on average, and was usually too wide.", "The remaining notes are on the crystal's structure and ground state.", "In our tests on oxides, the gap in r²SCAN with a U missed measured ones by 0.5 eV on average, and was about as often too wide as too narrow.", "r²SCAN+U can choose the wrong magnetic order, or give one to a crystal that really has none."], "caution": "Some of these results are doubtful; see the notes after them.", "structure": {"origin_choice": 2, "cell": {"a": 9.811}, "sites": [["Lu", "16c", 0, 0, 0], ["Mn", "16d", 0.5, 0.5, 0.5], ["O", "8a", 0.125, 0.125, 0.125], ["O", "48f", 0.4195, 0.125, 0.125]], "relaxed_in": "r²SCAN+U (U = 1.7 eV on Mn)", "starting_structure": "a calculated one from the Materials Project"}, "values": {"refractive_index_at_long_wavelengths": 2.44, "electronic_permittivity": 5.94, "refractive_index_at_589_nm": 2.61, "abbe_number": null, "onset_of_direct_absorption_at_1_per_μm_eV": 2.87, "onset_above_band_gap_eV": 0.14, "onset_of_direct_absorption_at_10_per_μm_eV": 3.27, "direct_absorption_at_589_nm_per_μm": 0, "efficiency_of_an_ideal_solar_cell_0.5_μm_thick_by_direct_absorption_percent": 6.3}, "ground_state": {"method": "r²SCAN+U", "program": "dft", "energy_above_hull_meV_per_atom": 0, "magnetic_order": "ferromagnetic"}, "notes_on_the_results": {"notes": ["Every transition is moved up by 0.92 eV, which makes the least direct gap 2.73 eV, as in HSE06. That is also its band gap.", "The transition across r²SCAN+U's least direct gap, at Γ, is weak: its Kane energy 2|p|²/m is 0.21 eV, as a mean over polarisations. Several states lie at each end, and the Kane energy is summed over those at one end. The first transition at that point whose mean Kane energy is 1 eV or more lies 0.59 eV higher.", "Up to 10 eV, the mean ε₂, smoothed, has peaks of 5.7 at 3.8 eV, 6.3 at 4.3 eV, 7.4 at 5.1 eV and 3.7 at 8.0 eV.", "The index rises by 0.1691 from 656 to 486 nm, for an Abbe number of 9.5, which doesn't count, since the crystal absorbs at or near those wavelengths.", "Sunlight (AM1.5G) offers 3.7 mA/cm² above the band gap of 2.73 eV, of which a film 500 nm thick on a mirror, with no reflection at its front, absorbs 2.8. With only the radiative loss of a perfect absorber with that gap, a film's efficiency would be 6.3%."]}, "run_times": {"this_property": ["HSE06 single point with band energies (22 atoms, 3×3×3 k-mesh, bands at 3 k-points, spin-polarised): 48 s on 16 vCPUs (AMD EPYC).", "r²SCAN+U single point with independent-particle optics, 2 runs (22 atoms, 6×6×6 k-mesh, spin-polarised): 79 s (1 k-point for the optics, 70 empty bands) and 16 min (96 empty bands) on 4 vCPUs (AMD EPYC).", "Together these used 80 vCPU-minutes."]}}